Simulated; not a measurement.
{"stack": "HfO₂ on Ge(001)", "model": "The clean cell has 215 atoms and is 11.4 × 11.4 Å in the plane. It repeats 15 Å of Ge and 13 Å of amorphous HfO₂, with no vacuum. The cell is a periodic stack of 15 Å of Ge(001), at its own r²SCAN lattice in the plane, and 13 Å of amorphous HfO₂, of about 10.0 g/cm³. The channel's two faces have 24 Ge–O and 4 Ge–H bonds, and 2 Ge–Ge between their own atoms. The film has just enough oxygen to close every shell. The learned potentials NEP89 and PET-MAD melted the film and cooled it over about 160 ps, with restraints that kept the faces' chosen bonds, the layers and a small dipole, and kept it from crystallising. It was chosen from several such quenches for a clean gap and a weak field in the channel, in r²SCAN. r²SCAN made and undid 12 defects in it, to let it settle, and relaxed its atoms and its period. A real interface has many local structures, and this is only one model.", "method": "Plane-wave PAW DFT, with waves that fade out about a cutoff of 510 eV and end at 561, the one k-point (¼, ¼, ¼) and 0.01 eV of Gaussian smearing. The meta-GGA r²SCAN and the screened hybrid HSE06 each relaxed all the atoms, at a fixed lattice. A layer's band edges are calculated apart, in the same functional on a k-mesh, and lined up by the potential at its inner atoms. They are the bulk material's, and lack a thin layer's confinement, though a monolayer's are those of the lone sheet. A crystal's have r²SCAN's shift from spin–orbit coupling, which nothing else has, and a glass's lie in the tails of its bands. The edges of Ge are its own crystal's, unstrained, over the whole zone and with r²SCAN's shift from spin–orbit coupling. The edges of amorphous HfO₂ are the mean highest filled and lowest empty levels of 6 bulk cells of about 110 atoms. They lie in its bands' tails, lack spin–orbit coupling, and in HSE06 scatter by 0.10 and 0.05 eV. Learned potentials quenched those cells, which were picked from more for a low energy and a wide gap, and DFT relaxed them.", "known_errors": "Against 36 measured valence offsets at insulators, HSE06 was 0.73 eV off on average (36% of their size), mostly too low. That missed our marks, but beat predicting no change between like cases. Against 21 measured barriers for electrons, counted from either edge of the channel, HSE06 was 0.62 eV off on average (19% of their size). That missed our marks, but beat predicting no change between like cases. Laboratories differ by over 1 eV on several of these pairs, and many samples have an interlayer that these stacks lack. This stack's HSE06 barrier for holes from Ge into amorphous HfO₂, as a mean over its interfaces, is 0.86 eV (32%) under the median of 6 laboratories' measurements, which span 0.6 eV. This stack's HSE06 barrier for electrons from Ge into amorphous HfO₂, as a mean over its interfaces, is 1.05 eV (53%) over the median of 3 laboratories' measurements. So small an interface with a glass has a dipole of its own: over the unstrained models of SiO₂ on Si(001), HSE06's barrier for holes runs from 3.4 to 4.1 eV, a range of 18%. G₀W₀'s edges aren't shown to be better than the hybrids'.", "band_offsets": [{"at": "interface 1, the upper (001) face of Ge under HfO₂", "from": "Ge", "into": "amorphous HfO₂", "barrier for holes, eV": {"HSE06": 1.89, "HISS": 2.2, "TASK": 1.47, "r²SCAN": 1.35}, "barrier for electrons, eV": {"HSE06": 3.0, "HISS": 3.22, "TASK": 3.13, "r²SCAN": 2.83}}, {"at": "interface 2, the lower (001) face of Ge under HfO₂", "from": "Ge", "into": "amorphous HfO₂", "barrier for holes, eV": {"HSE06": 1.79, "HISS": 2.1, "TASK": 1.36, "r²SCAN": 1.25}, "barrier for electrons, eV": {"HSE06": 3.1, "HISS": 3.33, "TASK": 3.23, "r²SCAN": 2.93}}], "layers": [{"material": "Ge", "heights_angstrom": [0.0, 15.1], "bulk_gap_eV": {"HSE06": 0.67, "HISS": 0.93, "TASK": 0.73, "r²SCAN": 0.26}, "the edges' shifts by G₀W₀ from HSE06, in the bulk crystal, eV": {"valence": -0.51, "conduction": -0.39}, "HSE06's slope of an electron's energy along z, eV/nm, by a fit that is drawn towards zero where the sites scatter": 0.13}, {"material": "amorphous HfO₂", "heights_angstrom": [15.1, 27.8], "bulk_gap_eV": {"HSE06": 5.55, "HISS": 6.36, "TASK": 5.32, "r²SCAN": 4.44}, "HSE06's slope of an electron's energy along z, eV/nm, by a fit that is drawn towards zero where the sites scatter": -0.07}], "this_cell's_own_gap_at_its_k_point_eV": {"HSE06": 1.55, "HISS": 1.83, "TASK": 1.57, "r²SCAN": 1.14}, "structure_in_HSE06": {"lattice_angstrom": [[11.352, 0.0, 0.0], [0.0, 11.352, 0.0], [-0.099, -0.445, 27.793]], "symbols": ["Ge", "Ge", "Ge", "Ge", "Ge", "Ge", "Ge", "Ge", "Ge", "Ge", "Ge", "Ge", "Ge", "Ge", "Ge", "Ge", "Ge", "Ge", "Ge", "Ge", "Ge", "Ge", "Ge", "Ge", "Ge", "Ge", "Ge", "Ge", "Ge", "Ge", "Ge", "Ge", "Ge", "Ge", "Ge", "Ge", "Ge", "Ge", "Ge", "Ge", "Ge", "Ge", "Ge", "Ge", "Ge", "Ge", "Ge", "Ge", "Ge", "Ge", "Ge", "Ge", "Ge", "Ge", "Ge", "Ge", "Ge", "Ge", "Ge", "Ge", "Ge", "Ge", "Ge", "Ge", "Ge", "Ge", "Ge", "Ge", "Ge", "Ge", "Ge", "Ge", "Ge", "Ge", "Ge", "Ge", "Ge", "Ge", "Ge", "Ge", "Ge", "Ge", "Ge", "Ge", "Ge", "Ge", "Ge", "Ge", "O", "O", "O", "O", "O", "H", "O", "H", "O", "O", "O", "O", "O", "O", "O", "O", "H", "O", "H", "O", "O", "O", "O", "Hf", "O", "O", "O", "O", "O", "O", "Hf", "O", "O", "Hf", "Hf", "O", "O", "Hf", "Hf", "Hf", "Hf", "O", "Hf", "O", "O", "Hf", "Hf", "O", "Hf", "O", "Hf", "O", "O", "Hf", "O", "Hf", "Hf", "O", "Hf", "O", "Hf", "O", "O", "Hf", "Hf", "O", "O", "O", "O", "O", "O", "Hf", "O", "Hf", "Hf", "O", "O", "Hf", "O", "O", "O", "O", "O", "O", "O", "O", "O", "O", "Hf", "O", "O", "O", "O", "Hf", "O", "O", "Hf", "O", "O", "Hf", "Hf", "O", "Hf", "O", "O", "Hf", "O", "O", "Hf", "O", "Hf", "O", "O", "Hf", "Hf", "O", "Hf", "O", "O", "O", "O", "O", "O", "O", "O", "Hf", "O"], "positions_angstrom": [[0.42, 2.47, 0.5], [2.71, 0.06, 0.6], [-0.28, 8.83, 0.42], [3.33, 5.04, 0.68], [5.13, 3.26, 0.68], [8.76, 0.01, 0.65], [5.89, 7.97, 0.49], [8.19, 5.54, 0.52], [1.5, 4.11, 1.97], [4.23, 1.39, 1.95], [1.32, 9.92, 1.95], [4.24, 6.92, 1.96], [6.97, 4.12, 2.05], [10.11, 1.42, 2.05], [7.1, 9.82, 1.71], [9.85, 7.05, 1.67], [0.02, -0.07, 3.5], [2.81, 2.69, 3.47], [-0.04, 5.63, 3.16], [2.79, 8.43, 3.26], [5.69, -0.12, 3.21], [8.52, 2.76, 3.35], [5.67, 5.61, 3.47], [8.5, 8.43, 3.24], [1.43, 1.33, 4.91], [4.24, 4.15, 4.81], [1.38, 6.99, 4.66], [4.25, 9.85, 4.68], [7.1, 1.27, 4.7], [9.93, 4.25, 4.71], [7.11, 7.07, 4.77], [9.89, 9.81, 4.75], [-0.03, 2.8, 6.19], [2.88, -0.12, 6.21], [-0.02, 8.39, 6.13], [2.79, 5.59, 6.13], [5.7, 2.71, 6.14], [8.49, -0.1, 6.16], [5.65, 8.46, 6.16], [8.52, 5.64, 6.17], [1.41, 4.2, 7.6], [4.3, 1.32, 7.61], [1.4, 9.8, 7.56], [4.21, 7.02, 7.55], [7.1, 4.16, 7.55], [9.89, 1.34, 7.57], [7.08, 9.86, 7.59], [9.94, 7.02, 7.61], [-0.02, -0.11, 8.95], [2.85, 2.77, 8.98], [0.0, 5.6, 9.03], [2.79, 8.4, 9.0], [5.69, -0.09, 9.03], [8.51, 2.78, 9.0], [5.63, 5.58, 8.94], [8.53, 8.47, 9.01], [1.4, 1.31, 10.33], [4.24, 4.2, 10.44], [1.37, 7.03, 10.48], [4.23, 9.82, 10.38], [7.11, 1.35, 10.42], [9.97, 4.16, 10.43], [7.07, 7.01, 10.32], [9.95, 9.88, 10.48], [0.03, 2.67, 11.81], [2.8, -0.09, 11.75], [0.0, 8.46, 11.97], [2.74, 5.56, 11.88], [5.67, 2.75, 11.81], [8.58, 0.02, 11.88], [5.63, 8.37, 11.75], [8.53, 5.67, 11.73], [1.32, 4.13, 13.3], [4.16, 1.36, 13.16], [1.48, 9.92, 13.34], [4.2, 6.97, 13.24], [7.28, 4.09, 13.1], [10.04, 1.34, 13.42], [7.05, 9.9, 13.06], [9.89, 7.0, 13.34], [0.26, 0.07, 14.91], [2.61, 2.53, 14.68], [-0.55, 5.08, 14.53], [3.18, 8.73, 14.63], [5.5, -0.19, 14.42], [9.09, 3.29, 14.57], [5.91, 5.63, 14.29], [8.19, 8.36, 14.54], [1.47, 1.33, 15.51], [4.37, 10.0, 15.21], [6.77, 7.21, 14.69], [-0.46, -0.59, 16.33], [3.51, 2.84, 16.12], [-0.11, 5.33, 15.95], [2.59, 8.44, 16.22], [6.32, 0.47, 15.55], [8.64, 3.02, 16.26], [5.87, 5.19, 16.0], [7.99, 8.81, 16.24], [-1.49, 9.77, 27.59], [6.71, 6.08, 27.62], [1.57, 0.87, 27.61], [-0.15, 2.46, 26.67], [3.39, -1.4, 27.24], [0.3, 8.03, 26.9], [2.57, 4.96, 26.93], [5.5, 2.41, 27.06], [8.51, 0.58, 26.99], [5.23, 7.81, 26.66], [8.62, 4.13, 26.95], [4.88, 16.09, 24.77], [9.36, 5.39, 25.06], [-3.06, 5.25, 18.96], [10.33, 9.07, 24.43], [0.47, 1.2, 18.58], [13.2, 8.31, 18.89], [5.75, 14.37, 17.51], [17.08, 12.32, 19.86], [9.53, 10.43, 20.99], [8.46, 17.29, 16.67], [6.74, 12.97, 24.76], [9.71, 12.88, 18.54], [-4.56, -0.2, 23.74], [12.58, 2.87, 20.83], [10.05, 12.72, 20.62], [6.2, 1.1, 17.97], [8.38, 19.56, 23.64], [5.72, 10.24, 20.56], [3.85, 3.21, 23.97], [2.78, -5.69, 18.9], [-0.38, 18.1, 21.93], [3.03, 15.74, 22.53], [5.42, 11.67, 22.22], [2.41, 9.1, 20.74], [15.0, 11.23, 23.29], [0.02, 19.24, 17.01], [2.41, 1.29, 17.72], [4.6, 7.5, 24.33], [-3.89, 4.17, 17.46], [7.57, 7.71, 18.52], [16.35, -0.92, 24.62], [-5.27, 6.31, 25.28], [12.58, 5.44, 21.01], [-4.6, 6.44, 19.92], [8.16, 9.81, 18.16], [10.43, 3.46, 18.97], [11.95, 9.88, 23.44], [-1.52, -2.75, 18.77], [1.44, 5.73, 25.44], [21.57, 17.48, 20.17], [9.84, 22.23, 18.88], [6.57, -4.25, 16.84], [9.66, 1.87, 22.75], [7.98, 9.9, 24.89], [13.22, -7.65, 24.66], [-3.3, 3.03, 22.05], [9.53, 6.45, 23.35], [9.53, 14.76, 24.43], [9.53, 19.95, 21.91], [6.76, 15.86, 22.76], [-8.91, 9.87, 24.3], [1.13, 13.08, 25.23], [5.15, 19.12, 22.4], [-10.47, -3.03, 22.12], [17.3, 8.16, 20.52], [0.98, 0.85, 20.66], [14.22, 12.47, 19.75], [13.54, -15.18, 25.69], [8.08, 0.49, 17.51], [14.56, 13.1, 22.48], [4.17, 9.55, 22.02], [13.42, 10.64, 17.52], [0.34, 13.42, 23.4], [11.6, 16.97, 17.91], [8.01, 2.71, 18.96], [7.37, 4.56, 24.72], [0.24, 9.69, 18.04], [9.31, 0.99, 24.63], [13.36, 10.84, 21.99], [-7.12, 15.11, 19.87], [3.0, 16.97, 16.36], [3.67, -2.48, 25.56], [28.04, 14.5, 22.5], [18.11, 6.7, 23.37], [9.73, -0.72, 25.59], [15.66, -10.82, 17.33], [3.33, -4.0, 21.34], [4.01, 9.81, 17.55], [1.0, 3.9, 22.62], [0.61, 10.21, 20.04], [14.74, 16.78, 20.85], [8.36, 11.51, 22.37], [-5.54, 5.62, 18.35], [4.41, 13.44, 20.9], [-3.63, -1.17, 20.13], [-5.26, -1.07, 18.2], [0.88, 15.61, 19.29], [10.44, 15.27, 21.91], [8.27, 2.43, 25.64], [3.94, 9.87, 19.56], [18.1, 9.22, 22.74], [9.04, 4.03, 20.46], [13.17, 6.89, 17.42], [22.26, 11.23, 22.35], [9.82, 6.69, 18.17], [3.1, 12.76, 24.91], [5.35, 5.78, 21.47], [-3.53, 5.44, 21.32], [-0.36, 5.75, 26.15], [4.96, 8.08, 17.16], [2.18, 3.32, 18.11], [8.12, -4.34, 25.46], [11.65, 22.56, 25.13], [3.96, 4.38, 17.56], [0.64, -5.62, 23.52]]}, "run_times": ["r²SCAN relaxation (215 atoms): 202 s on 16 vCPUs (AMD EPYC).", "r²SCAN single point with a search for lower states in the DFT code (215 atoms): 225 s on 32 vCPUs (AMD EPYC).", "HSE06 relaxation (215 atoms): 27 s on one H200.", "HSE06 single point with a search for lower states in the DFT code (215 atoms): 64 s on one H200.", "HISS single point with a search for lower states in the DFT code (215 atoms): 97 s on one H200.", "TASK single point with a search for lower states in the DFT code (215 atoms): 187 s on 32 vCPUs (AMD EPYC)."]}